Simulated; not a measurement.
{"material": "Na(110) on WB(110) (α-MoB structure)", "family": "metal films on borides", "design": {"metal": "Na(110)", "substrate": "WB(110)"}, "interface": "Na(110) on WB(110) (α-MoB structure)", "metal_structure": "bcc", "model": "A clean film on a clean face, at 0 K. It is strained to a common cell with at least six of its atoms to a layer, and never to a smaller one or a multiple of that, even where the two lattices match, so it usually meets the face at many different sites. The work of adhesion is the work to part them, or twice the metal's surface energy if that is less. The contact angle follows from it by the Young–Dupré equation.", "method": "r²SCAN+rVV10 with PAW at 450 eV, in the DFT code. The learned potential PET-MAD searched for the face's reconstruction and the film's placing, and DFT relaxed the lowest that it found, with the ceramic's lower half held and the film's outer layers rigid. There is no dipole correction. Each material's crystal and surface energy, and an insulator's band edges, were calculated once beforehand, and aren't among this design's timed runs.", "check_against_measurements": {"summary": "The work of adhesion was compared with published wetting, mostly read at second hand (Samsonov 1973, Passerone 2006 and 2007, and others). Nearly all is of liquid drops, whose works were divided by 0.78, the median ratio of the liquids' measured tensions to the calculated surface energies. On 18 pairs, changes were 1.21 J/m² off, against 1.36 for predicting none. All 18 were calculated to wet fully, though 13 were measured at over 90°, perhaps on oxidised faces. Each value is then twice the metal's surface energy, whatever the substrate. With one disputed pair, Cu on TiB₂, the method is no better than predicting no change. The height is unchecked. Those pairs are all on TiB₂, ZrB₂ and HfB₂, so the other borides are unchecked, as are films of Sb, Bi and compounds.", "properties": {"work of adhesion": {"bar": "missed, with an error in a change of 1.21 J/m² where at most 0.45 was allowed, and 55% of signs right where 80% were needed", "least_change_taken_as_resolved": "1.3 J/m²"}}}, "work_of_adhesion_J_per_m2": 0.53, "work_to_part_J_per_m2": 1.42, "work_to_part_before_sides_relax_J_per_m2": 1.5, "work_to_part_by_PET_MAD_J_per_m2": 1.24, "given_back_as_sides_relax_J_per_m2": {"film": 0.04, "ceramic": 0.04}, "contact_angle_degrees": 0, "metal_surface_energy_J_per_m2": 0.26, "ceramic_surface_energy_mean_of_both_faces_J_per_m2": 2.87, "first_layer_above_highest_ceramic_atom_angstrom": 2.21, "first_layer_to_nearest_ceramic_atom": {"Na–W": {"least_angstrom": 3.11, "mean_angstrom": 3.26, "film_atoms": 6, "film_atoms_near_the_least": 6, "near_means_within_angstrom": 0.35}, "Na–B": {"least_angstrom": 2.53, "mean_angstrom": 2.69, "film_atoms": 6, "film_atoms_near_the_least": 5, "near_means_within_angstrom": 0.35}}, "in_the_top_angstrom_of_a_cell_of_the_bare_face": "4 B and 2 W", "area_angstrom2": 74.5, "film_principal_strains": [0.0358, -0.043], "angle_as_laid_between_film_shortest_in_plane_bond_and_face_shortest_repeat_degrees": 23.0, "k_mesh": [3, 3, 1], "crystals": ["WB is indexed in I41/amd, with a = 3.124 Å, c = 16.869 Å, as DFT relaxed it. It started from the Crystallography Open Database's entry 9008954, which PET-MAD relaxed first."], "structure_relaxed_by_PET_MAD": {"cell_angstrom": [[-7.6, -4.273, 0.0], [2.238, -8.547, 0.0], [0.0, 0.0, 30.006]], "elements": ["W", "W", "W", "W", "B", "B", "B", "B", "W", "W", "W", "W", "B", "B", "B", "B", "W", "W", "W", "W", "B", "B", "B", "B", "W", "W", "W", "W", "B", "B", "B", "B", "W", "W", "W", "W", "B", "B", "B", "B", "W", "W", "W", "W", "B", "B", "B", "B", "W", "W", "W", "W", "B", "B", "B", "B", "W", "W", "W", "W", "B", "B", "B", "B", "Na", "Na", "Na", "Na", "Na", "Na", "Na", "Na", "Na", "Na", "Na", "Na", "Na", "Na", "Na", "Na", "Na", "Na", "Na", "Na", "Na", "Na", "Na", "Na"], "positions_angstrom": [[-4.816, -11.533, 5.686], [-5.935, -7.26, 5.686], [-0.543, -1.284, 5.686], [0.576, -5.558, 5.686], [-0.63, -3.57, 5.5], [0.489, -7.843, 5.5], [-4.729, -9.248, 5.501], [-5.848, -4.975, 5.501], [-4.412, -3.428, 6.635], [-3.293, -7.702, 6.635], [-0.948, -9.39, 6.636], [-2.068, -5.117, 6.636], [-2.148, -2.877, 6.113], [-1.029, -7.15, 6.113], [-3.207, -9.94, 6.105], [-4.326, -5.667, 6.105], [-5.376, -9.415, 7.755], [-6.496, -5.141, 7.755], [0.014, -3.406, 7.755], [1.133, -7.679, 7.755], [-1.244, -1.468, 7.761], [-0.125, -5.741, 7.761], [-4.118, -11.353, 7.761], [-5.237, -7.08, 7.761], [-2.707, -9.842, 8.805], [-3.826, -5.568, 8.805], [-2.655, -2.978, 8.805], [-1.536, -7.252, 8.805], [-0.311, -9.214, 8.805], [-1.43, -4.941, 8.805], [-5.05, -3.606, 8.805], [-3.932, -7.879, 8.805], [-4.782, -11.535, 9.963], [-5.901, -7.262, 9.967], [-0.58, -1.286, 9.965], [0.538, -5.558, 9.964], [-0.68, -3.595, 9.987], [0.435, -7.872, 9.977], [-4.679, -9.22, 9.977], [-5.802, -4.95, 9.985], [-4.361, -3.412, 10.969], [-3.245, -7.681, 10.979], [-1.0, -9.412, 10.977], [-2.119, -5.134, 10.979], [-1.985, -2.798, 11.0], [-0.871, -7.075, 10.988], [-3.374, -10.016, 10.985], [-4.499, -5.75, 11.003], [-5.307, -9.398, 12.13], [-6.439, -5.13, 12.15], [-0.046, -3.412, 12.15], [1.069, -7.696, 12.124], [-1.134, -1.392, 12.54], [0.016, -5.66, 12.552], [-4.26, -11.425, 12.562], [-5.348, -7.149, 12.524], [-2.675, -9.821, 13.052], [-3.778, -5.543, 13.07], [-2.708, -3.0, 13.066], [-1.569, -7.264, 13.051], [-0.383, -9.24, 13.248], [-1.464, -4.968, 13.235], [-5.004, -3.574, 13.199], [-3.876, -7.846, 13.262], [-5.751, -7.182, 15.12], [-6.55, -10.586, 15.003], [-6.422, -14.039, 15.252], [-9.542, -9.039, 15.781], [-10.097, -12.622, 15.834], [-3.07, -12.047, 15.662], [-3.905, -5.964, 18.593], [-4.44, -9.593, 18.535], [-4.918, -13.072, 18.594], [-7.547, -7.978, 18.559], [-8.079, -11.502, 18.577], [-8.617, -15.116, 18.554], [-5.72, -6.981, 21.529], [-6.241, -10.542, 21.529], [-6.762, -14.103, 21.529], [-9.52, -9.117, 21.529], [-10.041, -12.678, 21.529], [-2.962, -11.966, 21.529], [-3.82, -5.912, 24.506], [-4.341, -9.474, 24.506], [-4.862, -13.035, 24.506], [-7.62, -8.049, 24.506], [-8.141, -11.61, 24.506], [-8.662, -15.171, 24.506]]}, "structure_relaxed_by_DFT": {"cell_angstrom": [[-7.6, -4.273, 0.0], [2.238, -8.547, 0.0], [0.0, 0.0, 30.006]], "elements": ["W", "W", "W", "W", "B", "B", "B", "B", "W", "W", "W", "W", "B", "B", "B", "B", "W", "W", "W", "W", "B", "B", "B", "B", "W", "W", "W", "W", "B", "B", "B", "B", "W", "W", "W", "W", "B", "B", "B", "B", "W", "W", "W", "W", "B", "B", "B", "B", "W", "W", "W", "W", "B", "B", "B", "B", "W", "W", "W", "W", "B", "B", "B", "B", "Na", "Na", "Na", "Na", "Na", "Na", "Na", "Na", "Na", "Na", "Na", "Na", "Na", "Na", "Na", "Na", "Na", "Na", "Na", "Na", "Na", "Na", "Na", "Na"], "positions_angstrom": [[-4.816, -11.533, 5.686], [-5.935, -7.26, 5.686], [-0.543, -1.284, 5.686], [0.576, -5.558, 5.686], [-0.63, -3.57, 5.5], [0.489, -7.843, 5.5], [-4.729, -9.248, 5.501], [-5.848, -4.975, 5.501], [-4.412, -3.428, 6.635], [-3.293, -7.702, 6.635], [-0.948, -9.39, 6.636], [-2.068, -5.117, 6.636], [-2.148, -2.877, 6.113], [-1.029, -7.15, 6.113], [-3.207, -9.94, 6.105], [-4.326, -5.667, 6.105], [-5.376, -9.415, 7.755], [-6.496, -5.141, 7.755], [0.014, -3.406, 7.755], [1.133, -7.679, 7.755], [-1.244, -1.468, 7.761], [-0.125, -5.741, 7.761], [-4.118, -11.353, 7.761], [-5.237, -7.08, 7.761], [-2.707, -9.842, 8.805], [-3.826, -5.568, 8.805], [-2.655, -2.978, 8.805], [-1.536, -7.252, 8.805], [-0.311, -9.214, 8.805], [-1.43, -4.941, 8.805], [-5.05, -3.606, 8.805], [-3.932, -7.879, 8.805], [-4.792, -11.539, 9.956], [-5.911, -7.266, 9.96], [-0.57, -1.281, 9.959], [0.548, -5.555, 9.958], [-0.678, -3.594, 9.986], [0.437, -7.867, 9.975], [-4.682, -9.23, 9.978], [-5.804, -4.95, 9.989], [-4.349, -3.411, 10.969], [-3.237, -7.679, 10.973], [-1.008, -9.414, 10.966], [-2.13, -5.139, 10.974], [-2.003, -2.801, 10.991], [-0.895, -7.082, 10.98], [-3.344, -10.008, 10.972], [-4.482, -5.749, 10.999], [-5.294, -9.392, 12.119], [-6.435, -5.11, 12.138], [-0.055, -3.43, 12.133], [1.056, -7.714, 12.116], [-1.155, -1.419, 12.53], [0.022, -5.671, 12.58], [-4.314, -11.431, 12.684], [-5.309, -7.129, 12.467], [-2.693, -9.844, 13.078], [-3.766, -5.545, 13.101], [-2.72, -3.004, 13.093], [-1.555, -7.256, 13.086], [-0.41, -9.259, 13.214], [-1.472, -4.974, 13.212], [-5.011, -3.576, 13.192], [-3.847, -7.836, 13.238], [-5.803, -7.091, 15.074], [-6.276, -10.585, 14.997], [-6.57, -14.036, 15.325], [-9.483, -9.166, 15.762], [-10.112, -12.605, 15.839], [-2.816, -12.04, 15.72], [-3.93, -5.975, 18.517], [-4.422, -9.604, 18.491], [-4.919, -13.065, 18.542], [-7.522, -7.972, 18.49], [-8.064, -11.496, 18.504], [-8.573, -15.12, 18.518], [-5.726, -6.982, 21.512], [-6.247, -10.543, 21.512], [-6.768, -14.104, 21.512], [-9.526, -9.118, 21.512], [-10.047, -12.68, 21.512], [-2.968, -11.967, 21.512], [-3.826, -5.913, 24.488], [-4.347, -9.474, 24.488], [-4.868, -13.036, 24.488], [-7.626, -8.05, 24.488], [-8.147, -11.611, 24.488], [-8.668, -15.172, 24.488]]}, "work_of_adhesion_is_capped": "The calculated work to part is larger than the metal's own work of cohesion, so the work of adhesion is the latter. The work to part is the interface's, and a margin of under about 0.1 J/m² doesn't settle which would break first.", "run_times": ["search of a film's placings with PET-MAD (88 atoms): 87 s on 16 vCPUs (AMD EPYC).", "r²SCAN+rVV10 relaxation of a slab, 5 runs (24 to 88 atoms): 23 to 379 s each on 16 vCPUs (Intel Xeon)."]}